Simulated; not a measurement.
{"step": "Ru(Me-amd)2* + H* → Ru(Me-amd)* + HMe-amd*", "abbreviations": {"HMe-amd": "N,N'-dimethylacetamidine, C4H10N2", "Me-amd": "N,N'-dimethylacetamidinate, C4H9N2"}, "face": "RuAl(110)", "about": "Part of a network of reactions for the thermal atomic layer deposition of RuAl on itself. The slab was cut from the crystal at rev-vdW-DF2's lattice (a = 2.993 Å), and is 6.3 Å thick, with its lowest 50% of atoms held and Al and Ru outermost. In rev-vdW-DF2 its surface energy is 42% above that of the lowest face that was tried, (100), at chemical potentials midway between those of the film's equilibria with its two neighbouring solids. In rev-vdW-DF2's tests of this slab with Cl, CO and an adatom, a finer k-mesh than the energies' moved an energy of adsorption by up to 0.007 eV (0.4%), a wider cell (where the site was the same) by 0.01 eV (0.6%), and more held layers by 0.05 eV (2.7%), where the percentages are of those energies' mean size. The clean slab has no moment in rev-vdW-DF2, but r²SCAN+rVV10 has a magnetic state that is 1 meV an atom lower, which isn't used.", "method": "Plane-wave PAW DFT in our DFT code. rev-vdW-DF2 made the structures and vibrations, from starts that learned potentials proposed, and r²SCAN+rVV10, optB88-vdW and RPBE are single points on those structures. optB88-vdW is close kin to rev-vdW-DF2, so their agreement shows little, and RPBE has no dispersion, so it binds large fragments too weakly. A star marks what is adsorbed. Each fragment is alone in its cell on a clean face, where a film that grows is crowded and rough. Energies are electronic, with no zero-point energy unless they say so. The slab is Al56Ru56, with its lowest 56 atoms held, in a cell of 1.77 nm² by 25 Å, with a dipole correction. Its k-mesh is 2×2 shifted for structures and 3×3 shifted for energies, which are extrapolated from a Gaussian smearing of 0.2 eV. Each energy had a search for lower electronic states. rev-vdW-DF2's also tested for a magnet, and the other methods have spin only where it found one. Wavenumbers are with the slab held still, so by the reduced mass the stretch of a bond to one of its atoms is too low, by up to about half where that atom is much the lighter. Reactants and products are each at their lowest found, and apart, from runs that aren't among those timed here. Atoms count as bonded within 1.22 times the sum of their covalent radii plus 0.1 Å, and hollows of different stacking aren't told apart.", "search": "The learned potential PET-MAD began 32 scans, and refined the lowest, which it also tried at 24 other places. Another learned potential climbed from 32 copies of the lowest tops. A second search began from a low pose of Ru(Me-amd)2* that DFT had relaxed. DFT tried 1 of the lowest paths, and a lower one may exist. Moves between sites and conformers are taken to be faster than the step. One calculator jumped between all these structures, which is the likely cause of any warning on its trajectory's energy.", "known_errors": ["Against 15 barriers of small molecules on Ru, Rh, Ir and NiAl, derived from measurements (three are those of functionals that match molecular beams, one of them RPBE), the mean absolute error was 0.41 eV (46% of the mean size) in rev-vdW-DF2, 0.50 (55%) in r²SCAN+rVV10, 0.35 (39%) in optB88-vdW and 0.16 (18%) in RPBE. On average rev-vdW-DF2 put the 7 from the gas 0.56 eV (77%) too low, the 5 splittings on the surface 0.29 eV (31%) too low and the 3 recombinations 0.28 eV (22%) too high. In rev-vdW-DF2, 29 differences between them of over 0.2 eV (0.87 on average) were 58% off, and 86% had the right sign. So rev-vdW-DF2 missed our pass mark (0.2 eV and 25%, with differences under 50% off and 85% right in sign). RPBE met it. Trends between faces are barely tested. No measured case had a halogen, a precursor or a large ligand, or was on Mo or a silicide.", "In all 26 whole reactions that were checked against tabulated enthalpies (of metal halides, carbonyls and RuO₄), all four methods put the way from the gaseous precursor to the film too far uphill, by a mean 1.6 to 1.9 eV a molecule (47% to 57% of the mean size). Their spread doesn't show this error, and how it's shared among the steps is unknown.", "A random 162 steps were searched again on PET-MAD alone, about three times as hard and from another seed. In rev-vdW-DF2 its top was over 0.1 eV lower (about 14% of a typical barrier) in 24, and that much higher in 11. Only 10 of the lower ones were converged saddles that lead to the products, and those were at most 0.5 eV lower.", "As a test of the program alone, VASP made r²SCAN+rVV10 single points on the same structures for 1099 steps of smaller fragments without spin. Its barriers differed from our DFT code's by a mean 0.004 eV (0.6% of their mean size), and by at most 0.03."], "outcome": "The top is a saddle that was converged on DFT's forces, with a negative curvature along its mode. DFT relaxations from its two sides gave the structures before and after it. Those could stop at 0.05 eV/Å, so either may be a shelf and no true minimum. It's the highest point of a path of several stages, not all of which DFT followed.", "top_above_the_reactants_eV": {"rev-vdW-DF2": 2.37, "r²SCAN+rVV10": 2.52, "optB88-vdW": 2.37, "RPBE": 2.56, "range": "0.19 eV, 8% of their mean size (0.15 eV without RPBE)"}, "reaction_energy_eV": {"rev-vdW-DF2": 0.92, "r²SCAN+rVV10": 1.01, "optB88-vdW": 0.81, "RPBE": 0.11, "range": "0.90 eV, 126% of their mean size (0.20 eV without RPBE)", "signs": "agree"}, "rates": {"about": "By transition-state theory, at kT/h over the highest in free energy of the top and the two sides, with no tunnelling, diffusion or count of equivalent paths. Where two fragments meet, a constant is per site, and is to be multiplied by both coverages. The adsorbate's atoms vibrate harmonically on a rigid slab, with imaginary modes and those under 50 cm⁻¹ raised to that, which understates the entropy of what is loosely bound.", "°C": [200, 300, 400], "forward": {"rev-vdW-DF2_zero_point_change_to_the_top_eV": -0.11, "rev-vdW-DF2_prefactor_over_the_top_at_300_°C_per_s": "2.4e+13", "log10_rate_constant_per_s": {"rev-vdW-DF2": [-10.8, -6.5, -3.5], "r²SCAN+rVV10": [-12.3, -7.8, -4.6], "optB88-vdW": [-10.7, -6.4, -3.4], "RPBE": [-12.7, -8.1, -4.9], "range": [2.0, 1.7, 1.5], "range_without_RPBE": [1.6, 1.4, 1.2]}}, "backward": {"rev-vdW-DF2_zero_point_change_to_the_top_eV": -0.25, "rev-vdW-DF2_prefactor_over_the_top_at_300_°C_per_s": "4.0e+10", "log10_rate_constant_per_s": {"rev-vdW-DF2": [-2.2, 0.0, 1.6], "r²SCAN+rVV10": [-2.9, -0.5, 1.2], "optB88-vdW": [-3.4, -0.9, 0.8], "RPBE": [-12.8, -8.7, -5.8], "range": [10.6, 8.7, 7.4], "range_without_RPBE": [1.2, 0.9, 0.8]}}}, "in_rev-vdW-DF2": {"apart": {"Ru(Me-amd)2*": "Ru to 1 Al and 4 Ru; N to 1 Ru (×4); C to 1 Ru (×2)", "H*": "H to 2 Ru", "Ru(Me-amd)*": "Ru to 2 Al and 2 Ru", "HMe-amd*": "N to 1 Al and 1 Ru; C to 1 Ru; N to 1 Ru"}, "along_the_path": {"before": {"eV_against_the_top_on_the_structures_mesh": -1.34, "parting_Ru1–N12_Å": 2.03, "forming_N6–H32_Å": 2.49, "bonded": "Ru to 2 Al and 2 Ru; N to 2 Ru; C to 1 Ru (×2); N to 1 Ru; N to 1 Al and 1 Ru; H to 1 Ru"}, "top": {"eV_against_the_top_on_the_structures_mesh": 0.0, "parting_Ru1–N12_Å": 2.22, "forming_N6–H32_Å": 1.38, "bonded": "Ru to 2 Al and 2 Ru; N to 1 Ru (×2); C to 1 Ru (×2); N to 1 Al; N to 1 Al and 1 Ru; H to 1 Ru"}, "after": {"eV_against_the_top_on_the_structures_mesh": -0.48, "parting_Ru1–N12_Å": 2.12, "forming_N6–H32_Å": 1.04, "bonded": "Ru to 2 Al and 2 Ru; N to 1 Ru (×2); C to 1 Ru (×2); N to 1 Al; N to 1 Al and 1 Ru"}}, "at_the_top": {"bonds_to_the_slab_Å": {"Ru1–Al(s)": [2.4, 2.5], "Ru1–Ru(s)": [2.69, 2.9], "N6–Ru(s)": [2.14], "C7–Ru(s)": [2.23], "N12–Al(s)": [2.13], "N21–Ru(s)": [2.08], "C22–Ru(s)": [2.18], "N27–Ru(s)": [2.23], "N27–Al(s)": [2.34], "H32–Ru(s)": [2.0]}, "own_bonds_Å": {"C2–N6": 1.45, "N6–C7": 1.41, "C7–C8": 1.51, "Ru1–N12": 2.22, "C7–N12": 1.44, "N12–C13": 1.47, "Ru1–N21": 2.16, "C17–N21": 1.46, "N21–C22": 1.45, "C22–C23": 1.51, "Ru1–N27": 2.14, "C22–N27": 1.42, "N27–C28": 1.47, "Ru1–H32": 1.8}, "bader_charge_e": -1.64, "bader_charges_e": {"Ru1": -0.14, "C2": 0.33, "N6": -1.0, "C7": 0.6, "C8": 0.03, "N12": -1.16, "C13": 0.3, "C17": 0.32, "N21": -0.97, "C22": 0.54, "C23": 0.02, "N27": -1.11, "C28": 0.31}, "work_function_eV": {"clean": 4.91, "with_it": 3.77}, "d_band_centre_of_the_bonded_atoms_when_clean_eV": -0.83, "largest_move_of_a_slab_atom_Å": 0.28, "wavenumbers_cm-1": "1062i 63 84 101 112 134 147 157 166 177 180 197 213 224 233 242 249 249 255 265 269 281 295 304 324 342 343 362 396 406 482 509 536 539 568 576 717 724 770 863 873 995 999 1009 1010 1053 1064 1072 1078 1080 1084 1097 1107 1109 1119 1144 1185 1213 1256 1260 1345 1347 1373 1381 1383 1391 1392 1407 1407 1409 1412 1418 1420 1426 1429 1432 1444 1450 2744 2801 2872 2879 2881 2893 2907 2936 2938 2950 2970 2977 3001 3014 3017 3024 3037 3051", "structure_Å": "Ru1 0.00 0.00 1.84; C2 2.84 -2.84 2.91; H3 3.75 -3.33 2.48; H4 3.06 -2.55 3.95; H5 2.04 -3.59 2.90; N6 2.42 -1.71 2.11; C7 3.06 -0.46 2.19; C8 4.10 -0.28 3.28; H9 4.80 -1.13 3.27; H10 4.69 0.63 3.11; H11 3.62 -0.22 4.27; N12 2.13 0.61 1.95; C13 2.32 1.86 2.70; H14 3.37 2.19 2.75; H15 1.93 1.76 3.73; H16 1.75 2.66 2.19; C17 -1.41 2.71 3.03; H18 -0.47 3.25 2.89; H19 -1.48 2.36 4.07; H20 -2.24 3.42 2.84; N21 -1.44 1.58 2.10; C22 -2.58 0.69 2.16; C23 -3.62 0.90 3.24; H24 -4.04 1.91 3.17; H25 -3.18 0.77 4.25; H26 -4.44 0.19 3.12; N27 -2.05 -0.60 1.93; C28 -2.37 -1.71 2.83; H29 -1.91 -1.53 3.82; H30 -1.95 -2.64 2.41; H31 -3.46 -1.84 2.95; H32 1.06 -1.44 2.10; Al(s) 1.42 0.83 -0.04; Al(s) -0.97 -1.02 -0.10; Ru(s) 1.48 -1.88 0.19; Ru(s) -0.98 1.78 0.08; Ru(s) 3.83 -0.08 0.14; Ru(s) -3.33 0.04 0.22"}}, "notes": ["Whatever has over nine atoms other than H is in a wider cell than the rest. Each energy is taken against its own cell's clean slab."], "run_times": ["a search for a fragment's poses with the learned potential PET-MAD (143 atoms): 1,102 s on 16 vCPUs (AMD EPYC).", "a search for a step's saddles with the learned potential PET-MAD, 2 runs (144 atoms): 3,649 to 8,125 s each on 16 vCPUs (AMD EPYC).", "rev-vdW-DF2 search for a saddle and its ends in our DFT code, with the learned potential PET-MAD choosing the steps, 2 runs (144 atoms): 1,965 to 2,419 s each on 16 vCPUs (AMD EPYC).", "rev-vdW-DF2 relaxation of a slab in our DFT code (112 atoms): 59 s on 16 vCPUs (Intel Xeon).", "rev-vdW-DF2 single point on a slab in our DFT code, with a search for lower electronic states, 3 runs (112 to 144 atoms): 43 to 1,091 s each on 16 vCPUs (AMD EPYC, Intel Xeon).", "r²SCAN+rVV10 single point on a slab in our DFT code, with a search for lower electronic states, 2 runs (112 to 144 atoms): 177 to 338 s each on 16 vCPUs (AMD EPYC).", "optB88-vdW single point on a slab in our DFT code, with a search for lower electronic states, 2 runs (112 to 144 atoms): 100 to 302 s each on 16 vCPUs (AMD EPYC, Intel Xeon).", "RPBE single point on a slab in our DFT code, with a search for lower electronic states, 2 runs (112 to 144 atoms): 69 to 78 s each on 16 vCPUs (AMD EPYC).", "searches for saddles and their ends with a learned potential, and not DFT (144 atoms): 38 s on one shared H100.", "rev-vdW-DF2 force constants of an adsorbate by finite differences in our DFT code, 6 runs (144 atoms): 747 to 2,100 s each on 16 vCPUs (AMD EPYC, Intel Xeon)."]}